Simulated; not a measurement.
{"material": "amorphous La₀.₅Y₀.₅O₀.₉₁N₀.₃₉ on GaN", "family": "amorphous insulators on GaN and silicon carbide", "design": {"channel": "GaN", "host": "La", "guest": "Y", "share": 0.5, "nitrogen": 0.3}, "what": "one periodic stack of amorphous La₀.₅Y₀.₅O₀.₉₁N₀.₃₉ and GaN(0001), with two interfaces", "formula": "Ga120La22Y22H18N140O45", "method": "Quenched from the melt with the learned potential PET-MAD, and partly relaxed in r²SCAN with the channel's inner planes held. The barriers use this stack's line-up, HSE06 edges for the channel, and dielectric-dependent PBE0 edges for the vibrating glass. The channel is two mirrored halves, whose backs are capped with hydrogen and face each other across a gap.", "check_against_measurements": {"summary": "Barriers for holes were compared with 18 photoemission values from three groups, mostly of simple oxides on GaN. A change of insulator within one group's values was 0.63 eV off, against 1.03 eV for predicting no change, but among the metal oxides alone it was hardly better than predicting no change. Barriers for electrons failed the same check (1.6 eV off, no better than no change), and oxynitrides, the interface's own dipole and the other properties are unchecked.", "properties": {"barrier for holes": {"bar": "missed, with an error in a change of 0.63 eV, where 0.5 was allowed and predicting no change gives 1.03", "least_change_taken_as_resolved": "0.65 eV"}}, "failed": {"barrier for electrons": "an error in a change of 1.63 eV, against a bar of 0.50 and 1.60 for predicting no change"}}, "known_limit": "Against 12 measured cases on GaN and SiC, ten of this method's conduction edges were within about 0.8 eV, as often high as low. MgO's was about 3 eV too low, and that of an oxide of Al and Ti 1.5 eV too high. So a change in the barrier for electrons between insulators was no better than predicting none.", "caveats": ["By our own rule, a cell is partly crystallised if its cations' strongest Bragg peak is over half a perfect crystal's. Glassy ones have 0.15 to 0.4 of it, and some lie between.", "The hybrid's gaps of these glasses can miss those of real films by about 2 eV either way. Silica's is 9.9 eV against a measured 8.9 (Afanas'ev and Stesmans, 2000), and MgO's barriers on GaN are 2.3 eV for holes and 0.1 for electrons, against a measured 1.2 and 2.8 (Supardan and colleagues, 2019)."], "against_photoemission": "This very pair wasn't compared. In the check's La₂O₃ on GaN, the barrier for holes is 0.97 eV below one group's measured value. Nitrogen moves the valence edge, and this design may miss by another amount.", "quench_ps": 13.8, "partly_crystallised": false, "strongest_bragg_peak_of_the_cations": 0.333, "barriers_ev": {"electrons": 0.55, "holes": -0.547}, "r2scan_gap_at_one_k_point_ev": 1.121, "largest_force_left_ev_angstrom": 0.106, "structure_from_learned_potential": {"lattice_angstrom": [[9.567, 5.524, 0.0], [-9.567, 5.524, 0.0], [0.0, 0.0, 49.166]], "sites_fractional": [["Ga", 0.0052, 0.5035, 0.5647], ["Ga", 0.1734, 0.8395, 0.5716], ["Ga", 0.9985, 0.9966, 0.5708], ["Ga", 0.1768, 0.3358, 0.5714], ["Ga", 0.3292, 0.6646, 0.5722], ["Ga", 0.335, 0.17, 0.5628], ["Ga", 0.5056, 0.5092, 0.5728], ["Ga", 0.6661, 0.8409, 0.5718], ["Ga", 0.5059, 0.0013, 0.563], ["Ga", 0.6742, 0.3324, 0.5754], ["Ga", 0.8368, 0.6693, 0.5728], ["Ga", 0.8429, 0.1686, 0.5726], ["N", 0.1678, 0.673, 0.5566], ["N", 0.3393, 0.0044, 0.5561], ["N", 0.1654, 0.1642, 0.5566], ["N", 0.3387, 0.5027, 0.5574], ["N", 0.495, 0.8298, 0.5567], ["N", 0.5067, 0.3379, 0.5596], ["N", 0.6719, 0.6732, 0.5589], ["N", 0.8358, 0.0025, 0.5575], ["N", 0.6746, 0.1693, 0.5583], ["N", 0.8336, 0.4991, 0.5587], ["N", 0.0039, 0.8328, 0.5579], ["N", 0.0084, 0.3367, 0.5581], ["Ga", 0.1684, 0.6687, 0.5171], ["Ga", 0.3323, 0.9986, 0.5158], ["Ga", 0.1639, 0.1661, 0.5168], ["Ga", 0.3344, 0.5004, 0.5182], ["Ga", 0.4995, 0.8303, 0.517], ["Ga", 0.5036, 0.3371, 0.518], ["Ga", 0.6677, 0.668, 0.5188], ["Ga", 0.8331, 0.9999, 0.5182], ["Ga", 0.6703, 0.1697, 0.5177], ["Ga", 0.8322, 0.5006, 0.518], ["Ga", 0.9999, 0.8328, 0.5184], ["Ga", 0.0011, 0.3323, 0.5176], ["N", 0.0, 0.5, 0.5048], ["N", 0.1667, 0.8333, 0.5048], ["N", 0.0, 0.0, 0.5048], ["N", 0.1667, 0.3333, 0.5048], ["N", 0.3333, 0.6667, 0.5048], ["N", 0.3333, 0.1667, 0.5048], ["N", 0.5, 0.5, 0.5048], ["N", 0.6667, 0.8333, 0.5048], ["N", 0.5, 0.0, 0.5048], ["N", 0.6667, 0.3333, 0.5048], ["N", 0.8333, 0.6667, 0.5048], ["N", 0.8333, 0.1667, 0.5048], ["Ga", 0.0, 0.5, 0.465], ["Ga", 0.1667, 0.8333, 0.465], ["Ga", 0.0, 0.0, 0.465], ["Ga", 0.1667, 0.3333, 0.465], ["Ga", 0.3333, 0.6667, 0.465], ["Ga", 0.3333, 0.1667, 0.465], ["Ga", 0.5, 0.5, 0.465], ["Ga", 0.6667, 0.8333, 0.465], ["Ga", 0.5, 0.0, 0.465], ["Ga", 0.6667, 0.3333, 0.465], ["Ga", 0.8333, 0.6667, 0.465], ["Ga", 0.8333, 0.1667, 0.465], ["N", 0.1667, 0.6667, 0.452], ["N", 0.3333, 1.0, 0.452], ["N", 0.1667, 0.1667, 0.452], ["N", 0.3333, 0.5, 0.452], ["N", 0.5, 0.8333, 0.452], ["N", 0.5, 0.3333, 0.452], ["N", 0.6667, 0.6667, 0.452], ["N", 0.8333, 1.0, 0.452], ["N", 0.6667, 0.1667, 0.452], ["N", 0.8333, 0.5, 0.452], ["N", 0.0, 0.8333, 0.452], ["N", 1.0, 0.3333, 0.452], ["Ga", 0.1667, 0.6667, 0.4122], ["Ga", 0.3333, 1.0, 0.4122], ["Ga", 0.1667, 0.1667, 0.4122], ["Ga", 0.3333, 0.5, 0.4122], ["Ga", 0.5, 0.8333, 0.4122], ["Ga", 0.5, 0.3333, 0.4122], ["Ga", 0.6667, 0.6667, 0.4122], ["Ga", 0.8333, 1.0, 0.4122], ["Ga", 0.6667, 0.1667, 0.4122], ["Ga", 0.8333, 0.5, 0.4122], ["Ga", 0.0, 0.8333, 0.4122], ["Ga", 1.0, 0.3333, 0.4122], ["N", 0.0, 0.5, 0.3992], ["N", 0.1667, 0.8333, 0.3992], ["N", 0.0, 0.0, 0.3992], ["N", 0.1667, 0.3333, 0.3992], ["N", 0.3333, 0.6667, 0.3992], ["N", 0.3333, 0.1667, 0.3992], ["N", 0.5, 0.5, 0.3992], ["N", 0.6667, 0.8333, 0.3992], ["N", 0.5, 0.0, 0.3992], ["N", 0.6667, 0.3333, 0.3992], ["N", 0.8333, 0.6667, 0.3992], ["N", 0.8333, 0.1667, 0.3992], ["Ga", 0.0, 0.5, 0.3594], ["Ga", 0.1667, 0.8333, 0.3594], ["Ga", 0.0, 0.0, 0.3594], ["Ga", 0.1667, 0.3333, 0.3594], ["Ga", 0.3333, 0.6667, 0.3594], ["Ga", 0.3333, 0.1667, 0.3594], ["Ga", 0.5, 0.5, 0.3594], ["Ga", 0.6667, 0.8333, 0.3594], ["Ga", 0.5, 0.0, 0.3594], ["Ga", 0.6667, 0.3333, 0.3594], ["Ga", 0.8333, 0.6667, 0.3594], ["Ga", 0.8333, 0.1667, 0.3594], ["N", 0.1667, 0.6667, 0.3464], ["N", 0.3333, 1.0, 0.3464], ["N", 0.1667, 0.1667, 0.3464], ["N", 0.3333, 0.5, 0.3464], ["N", 0.5, 0.8333, 0.3464], ["N", 0.5, 0.3333, 0.3464], ["N", 0.6667, 0.6667, 0.3464], ["N", 0.8333, 1.0, 0.3464], ["N", 0.6667, 0.1667, 0.3464], ["N", 0.8333, 0.5, 0.3464], ["N", 0.0, 0.8333, 0.3464], ["N", 1.0, 0.3333, 0.3464], ["H", 0.3333, 1.0, 0.3256], ["H", 0.1667, 0.1667, 0.3256], ["H", 0.3333, 0.5, 0.3256], ["H", 0.5, 0.8333, 0.3256], ["H", 0.6667, 0.6667, 0.3256], ["H", 0.6667, 0.1667, 0.3256], ["H", 0.8333, 0.5, 0.3256], ["H", 0.0, 0.8333, 0.3256], ["H", 1.0, 0.3333, 0.3256], ["Ga", 0.9797, 0.4823, 0.9997], ["Ga", 0.1666, 0.8516, 0.9998], ["Ga", 0.0235, 0.002, 0.0007], ["Ga", 0.1663, 0.3301, 0.9993], ["Ga", 0.3279, 0.6642, 0.9968], ["Ga", 0.3209, 0.1497, 0.0007], ["Ga", 0.4983, 0.493, 0.9976], ["Ga", 0.6765, 0.8405, 0.997], ["Ga", 0.5059, 0.0095, 0.9963], ["Ga", 0.6821, 0.3293, 0.9998], ["Ga", 0.8341, 0.6642, 0.0027], ["Ga", 0.8368, 0.1884, 1.0], ["N", 0.1568, 0.6667, 0.0079], ["N", 0.3404, 0.9965, 0.0144], ["N", 0.1728, 0.174, 0.0152], ["N", 0.334, 0.5004, 0.011], ["N", 0.5018, 0.8341, 0.0089], ["N", 0.5013, 0.3243, 0.0095], ["N", 0.6639, 0.667, 0.0113], ["N", 0.847, 0.012, 0.0084], ["N", 0.6642, 0.1593, 0.0151], ["N", 0.8293, 0.5003, 0.0159], ["N", 0.9958, 0.8301, 0.0155], ["N", 0.01, 0.3375, 0.0146], ["Ga", 0.165, 0.6666, 0.0513], ["Ga", 0.3353, 0.9997, 0.0533], ["Ga", 0.1676, 0.1683, 0.0539], ["Ga", 0.3333, 0.5, 0.0517], ["Ga", 0.5003, 0.8344, 0.0509], ["Ga", 0.5007, 0.3321, 0.0515], ["Ga", 0.6657, 0.6667, 0.052], ["Ga", 0.8355, 0.0022, 0.0515], ["Ga", 0.6654, 0.1651, 0.0536], ["Ga", 0.8329, 0.4997, 0.0542], ["Ga", 0.9997, 0.8328, 0.0542], ["Ga", 0.0016, 0.3337, 0.0535], ["N", 0.0, 0.5, 0.0658], ["N", 0.1667, 0.8333, 0.0658], ["N", 0.0, 0.0, 0.0658], ["N", 0.1667, 0.3333, 0.0658], ["N", 0.3333, 0.6667, 0.0658], ["N", 0.3333, 0.1667, 0.0658], ["N", 0.5, 0.5, 0.0658], ["N", 0.6667, 0.8333, 0.0658], ["N", 0.5, 0.0, 0.0658], ["N", 0.6667, 0.3333, 0.0658], ["N", 0.8333, 0.6667, 0.0658], ["N", 0.8333, 0.1667, 0.0658], ["Ga", 0.0, 0.5, 0.1056], ["Ga", 0.1667, 0.8333, 0.1056], ["Ga", 0.0, 0.0, 0.1056], ["Ga", 0.1667, 0.3333, 0.1056], ["Ga", 0.3333, 0.6667, 0.1056], ["Ga", 0.3333, 0.1667, 0.1056], ["Ga", 0.5, 0.5, 0.1056], ["Ga", 0.6667, 0.8333, 0.1056], ["Ga", 0.5, 0.0, 0.1056], ["Ga", 0.6667, 0.3333, 0.1056], ["Ga", 0.8333, 0.6667, 0.1056], ["Ga", 0.8333, 0.1667, 0.1056], ["N", 0.1667, 0.6667, 0.1187], ["N", 0.3333, 1.0, 0.1187], ["N", 0.1667, 0.1667, 0.1187], ["N", 0.3333, 0.5, 0.1187], ["N", 0.5, 0.8333, 0.1187], ["N", 0.5, 0.3333, 0.1187], ["N", 0.6667, 0.6667, 0.1187], ["N", 0.8333, 1.0, 0.1187], ["N", 0.6667, 0.1667, 0.1187], ["N", 0.8333, 0.5, 0.1187], ["N", 0.0, 0.8333, 0.1187], ["N", 1.0, 0.3333, 0.1187], ["Ga", 0.1667, 0.6667, 0.1585], ["Ga", 0.3333, 1.0, 0.1585], ["Ga", 0.1667, 0.1667, 0.1585], ["Ga", 0.3333, 0.5, 0.1585], ["Ga", 0.5, 0.8333, 0.1585], ["Ga", 0.5, 0.3333, 0.1585], ["Ga", 0.6667, 0.6667, 0.1585], ["Ga", 0.8333, 1.0, 0.1585], ["Ga", 0.6667, 0.1667, 0.1585], ["Ga", 0.8333, 0.5, 0.1585], ["Ga", 0.0, 0.8333, 0.1585], ["Ga", 1.0, 0.3333, 0.1585], ["N", 0.0, 0.5, 0.1715], ["N", 0.1667, 0.8333, 0.1715], ["N", 0.0, 0.0, 0.1715], ["N", 0.1667, 0.3333, 0.1715], ["N", 0.3333, 0.6667, 0.1715], ["N", 0.3333, 0.1667, 0.1715], ["N", 0.5, 0.5, 0.1715], ["N", 0.6667, 0.8333, 0.1715], ["N", 0.5, 0.0, 0.1715], ["N", 0.6667, 0.3333, 0.1715], ["N", 0.8333, 0.6667, 0.1715], ["N", 0.8333, 0.1667, 0.1715], ["Ga", 0.0, 0.5, 0.2113], ["Ga", 0.1667, 0.8333, 0.2113], ["Ga", 0.0, 0.0, 0.2113], ["Ga", 0.1667, 0.3333, 0.2113], ["Ga", 0.3333, 0.6667, 0.2113], ["Ga", 0.3333, 0.1667, 0.2113], ["Ga", 0.5, 0.5, 0.2113], ["Ga", 0.6667, 0.8333, 0.2113], ["Ga", 0.5, 0.0, 0.2113], ["Ga", 0.6667, 0.3333, 0.2113], ["Ga", 0.8333, 0.6667, 0.2113], ["Ga", 0.8333, 0.1667, 0.2113], ["N", 0.1667, 0.6667, 0.2243], ["N", 0.3333, 1.0, 0.2243], ["N", 0.1667, 0.1667, 0.2243], ["N", 0.3333, 0.5, 0.2243], ["N", 0.5, 0.8333, 0.2243], ["N", 0.5, 0.3333, 0.2243], ["N", 0.6667, 0.6667, 0.2243], ["N", 0.8333, 1.0, 0.2243], ["N", 0.6667, 0.1667, 0.2243], ["N", 0.8333, 0.5, 0.2243], ["N", 0.0, 0.8333, 0.2243], ["N", 1.0, 0.3333, 0.2243], ["H", 0.3333, 1.0, 0.2451], ["H", 0.1667, 0.1667, 0.2451], ["H", 0.3333, 0.5, 0.2451], ["H", 0.5, 0.8333, 0.2451], ["H", 0.6667, 0.6667, 0.2451], ["H", 0.6667, 0.1667, 0.2451], ["H", 0.8333, 0.5, 0.2451], ["H", 0.0, 0.8333, 0.2451], ["H", 1.0, 0.3333, 0.2451], ["O", 0.999, 0.9883, 0.6077], ["Y", 0.6582, 0.5156, 0.8106], ["O", 0.7069, 0.8978, 0.7271], ["Y", 0.8045, 0.5047, 0.6434], ["O", 0.5124, 0.6497, 0.9153], ["La", 0.6763, 0.7508, 0.6396], ["N", 0.9351, 0.4769, 0.9119], ["O", 0.7754, 0.2855, 0.7673], ["N", 0.8351, 0.3366, 0.974], ["O", 0.6343, 0.5232, 0.8549], ["O", 0.0903, 0.0512, 0.9077], ["O", 0.8473, 0.6705, 0.6101], ["Y", 0.7854, 0.1047, 0.7472], ["O", 0.031, 0.4269, 0.8386], ["N", 0.2848, 0.6451, 0.6084], ["N", 0.849, 0.1542, 0.9095], ["Y", 0.2013, 0.2044, 0.8752], ["Y", 0.7235, 0.1553, 0.6403], ["N", 0.2762, 0.1028, 0.7698], ["N", 0.5856, 0.4231, 0.6641], ["O", 0.3151, 0.6509, 0.9582], ["Y", 0.8337, 0.9461, 0.8167], ["N", 0.4943, 0.0992, 0.6612], ["O", 0.4323, 0.2644, 0.714], ["O", 0.8772, 0.1896, 0.6089], ["Y", 0.002, 0.3605, 0.8864], ["O", 0.7432, 0.2623, 0.8632], ["O", 0.8032, 0.9986, 0.6595], ["La", 0.5403, 0.2812, 0.8668], ["O", 0.5151, 0.8822, 0.8868], ["O", 0.7643, 0.8689, 0.8618], ["N", 0.2641, 0.8578, 0.7101], ["O", 0.2092, 0.312, 0.6071], ["Y", 0.6281, 0.268, 0.6919], ["La", 0.328, 0.8112, 0.6392], ["Y", 0.3057, 0.0574, 0.6909], ["O", 0.7057, 0.8536, 0.9583], ["O", 0.1446, 0.2963, 0.9612], ["Y", 0.2561, 0.5666, 0.7513], ["N", 0.9599, 0.1582, 0.7194], ["La", 0.8926, 0.524, 0.7592], ["Y", 0.6898, 0.6595, 0.9408], ["O", 0.415, 0.8015, 0.7606], ["O", 0.5623, 0.2761, 0.8117], ["N", 0.2182, 0.3951, 0.8927], ["O", 0.8596, 0.7329, 0.6653], ["Y", 0.0412, 0.3544, 0.6971], ["O", 0.3375, 0.3211, 0.8395], ["La", 0.3472, 0.0824, 0.9356], ["Y", 0.2354, 0.4437, 0.8278], ["La", 0.2706, 0.0918, 0.8181], ["O", 0.5112, 0.5181, 0.6103], ["O", 0.4926, 0.4839, 0.9597], ["Y", 0.0996, 0.6537, 0.8215], ["Y", 0.4022, 0.4389, 0.6978], ["O", 0.6398, 0.87, 0.6071], ["N", 0.1665, 0.0017, 0.9725], ["La", 0.9656, 0.0881, 0.9407], ["O", 0.8636, 0.5365, 0.8084], ["N", 0.3531, 0.6682, 0.8359], ["N", 0.521, 0.0563, 0.9578], ["N", 0.6743, 0.3165, 0.6131], ["La", 0.2921, 0.852, 0.8721], ["O", 0.3262, 0.0824, 0.8695], ["O", 0.8995, 0.7271, 0.7336], ["O", 0.8522, 0.6536, 0.9656], ["O", 0.9149, 0.0796, 0.7797], ["La", 0.1343, 0.2078, 0.7572], ["O", 0.0578, 0.5236, 0.7236], ["La", 0.9036, 0.9475, 0.6965], ["Y", 0.0364, 0.8476, 0.634], ["O", 0.2197, 0.8902, 0.6071], ["La", 0.0397, 0.1616, 0.6382], ["La", 0.0271, 0.6782, 0.9376], ["O", 0.4565, 0.6958, 0.6607], ["La", 0.5321, 0.6665, 0.87], ["N", 0.1189, 0.0203, 0.667], ["La", 0.5223, 0.2348, 0.7604], ["La", 0.2353, 0.871, 0.7612], ["Y", 0.7423, 0.2672, 0.9323], ["La", 0.4879, 0.856, 0.7111], ["O", 0.6922, 0.7314, 0.7982], ["N", 0.0523, 0.7518, 0.8584], ["O", 0.6464, 0.4787, 0.7643], ["Y", 0.9604, 0.8831, 0.8782], ["O", 0.0482, 0.059, 0.8426], ["Y", 0.3126, 0.4741, 0.9362], ["O", 0.1149, 0.6333, 0.7761], ["O", 0.09, 0.6921, 0.6525], ["Y", 0.7123, 0.0387, 0.8719], ["La", 0.7924, 0.2697, 0.8161], ["La", 0.4627, 0.2707, 0.6308], ["O", 0.5938, 0.1048, 0.7257], ["O", 0.4707, 0.6253, 0.7246], ["La", 0.497, 0.8511, 0.9363], ["O", 0.2249, 0.3908, 0.7248], ["N", 0.2885, 0.8882, 0.8102], ["Y", 0.4667, 0.846, 0.807], ["N", 0.684, 0.0217, 0.8231], ["N", 0.8556, 0.7085, 0.9082], ["O", 0.2238, 0.4195, 0.7833], ["O", 0.2687, 0.8586, 0.9187], ["La", 0.6781, 0.7019, 0.7506], ["Y", 0.3304, 0.5086, 0.6316], ["La", 0.851, 0.5534, 0.8756], ["O", 0.2146, 0.3746, 0.6674], ["O", 0.5575, 0.266, 0.9125], ["N", 0.8365, 0.3389, 0.6694], ["La", 0.0328, 0.6932, 0.697]]}, "structure_after_r2scan": {"lattice_angstrom": [[9.567, 5.524, 0.0], [-9.567, 5.524, 0.0], [0.0, 0.0, 49.166]], "sites_fractional": [["Ga", 0.009, 0.5049, 0.5674], ["Ga", 0.1717, 0.8407, 0.5714], ["Ga", 0.9942, 0.9937, 0.571], ["Ga", 0.1773, 0.3337, 0.572], ["Ga", 0.3238, 0.6608, 0.5724], ["Ga", 0.3338, 0.17, 0.5633], ["Ga", 0.5052, 0.5116, 0.573], ["Ga", 0.6616, 0.8453, 0.5713], ["Ga", 0.5066, 0.0, 0.5647], ["Ga", 0.6682, 0.3298, 0.5758], ["Ga", 0.8349, 0.6669, 0.5727], ["Ga", 0.8421, 0.1709, 0.5729], ["N", 0.1665, 0.6747, 0.5564], ["N", 0.3404, 0.0052, 0.5564], ["N", 0.1623, 0.1611, 0.5568], ["N", 0.337, 0.5008, 0.5575], ["N", 0.4901, 0.8271, 0.5562], ["N", 0.5044, 0.3398, 0.5592], ["N", 0.6717, 0.677, 0.5592], ["N", 0.8339, 0.004, 0.5575], ["N", 0.6736, 0.1692, 0.5583], ["N", 0.8337, 0.4965, 0.5594], ["N", 0.0014, 0.8319, 0.5578], ["N", 0.01, 0.3374, 0.5585], ["Ga", 0.1676, 0.6683, 0.5174], ["Ga", 0.333, 0.9987, 0.5164], ["Ga", 0.1636, 0.1659, 0.5171], ["Ga", 0.3341, 0.5002, 0.5185], ["Ga", 0.4985, 0.8304, 0.5171], ["Ga", 0.5034, 0.3374, 0.5183], ["Ga", 0.6677, 0.6687, 0.5191], ["Ga", 0.8331, 0.0005, 0.5183], ["Ga", 0.6697, 0.1692, 0.5181], ["Ga", 0.8329, 0.5, 0.5188], ["Ga", 0.9996, 0.8326, 0.5185], ["Ga", 0.0015, 0.3332, 0.5182], ["N", 0.0, 0.5, 0.5048], ["N", 0.1667, 0.8333, 0.5048], ["N", 0.0, 0.0, 0.5048], ["N", 0.1667, 0.3333, 0.5048], ["N", 0.3333, 0.6667, 0.5048], ["N", 0.3333, 0.1667, 0.5048], ["N", 0.5, 0.5, 0.5048], ["N", 0.6667, 0.8333, 0.5048], ["N", 0.5, 0.0, 0.5048], ["N", 0.6667, 0.3333, 0.5048], ["N", 0.8333, 0.6667, 0.5048], ["N", 0.8333, 0.1667, 0.5048], ["Ga", 0.0, 0.5, 0.465], ["Ga", 0.1667, 0.8333, 0.465], ["Ga", 0.0, 0.0, 0.465], ["Ga", 0.1667, 0.3333, 0.465], ["Ga", 0.3333, 0.6667, 0.465], ["Ga", 0.3333, 0.1667, 0.465], ["Ga", 0.5, 0.5, 0.465], ["Ga", 0.6667, 0.8333, 0.465], ["Ga", 0.5, 0.0, 0.465], ["Ga", 0.6667, 0.3333, 0.465], ["Ga", 0.8333, 0.6667, 0.465], ["Ga", 0.8333, 0.1667, 0.465], ["N", 0.1667, 0.6667, 0.452], ["N", 0.3333, 1.0, 0.452], ["N", 0.1667, 0.1667, 0.452], ["N", 0.3333, 0.5, 0.452], ["N", 0.5, 0.8333, 0.452], ["N", 0.5, 0.3333, 0.452], ["N", 0.6667, 0.6667, 0.452], ["N", 0.8333, 1.0, 0.452], ["N", 0.6667, 0.1667, 0.452], ["N", 0.8333, 0.5, 0.452], ["N", 0.0, 0.8333, 0.452], ["N", 1.0, 0.3333, 0.452], ["Ga", 0.1667, 0.6667, 0.4122], ["Ga", 0.3333, 1.0, 0.4122], ["Ga", 0.1667, 0.1667, 0.4122], ["Ga", 0.3333, 0.5, 0.4122], ["Ga", 0.5, 0.8333, 0.4122], ["Ga", 0.5, 0.3333, 0.4122], ["Ga", 0.6667, 0.6667, 0.4122], ["Ga", 0.8333, 1.0, 0.4122], ["Ga", 0.6667, 0.1667, 0.4122], ["Ga", 0.8333, 0.5, 0.4122], ["Ga", 0.0, 0.8333, 0.4122], ["Ga", 1.0, 0.3333, 0.4122], ["N", 0.0, 0.5, 0.3992], ["N", 0.1667, 0.8333, 0.3992], ["N", 0.0, 0.0, 0.3992], ["N", 0.1667, 0.3333, 0.3992], ["N", 0.3333, 0.6667, 0.3992], ["N", 0.3333, 0.1667, 0.3992], ["N", 0.5, 0.5, 0.3992], ["N", 0.6667, 0.8333, 0.3992], ["N", 0.5, 0.0, 0.3992], ["N", 0.6667, 0.3333, 0.3992], ["N", 0.8333, 0.6667, 0.3992], ["N", 0.8333, 0.1667, 0.3992], ["Ga", 0.0, 0.5, 0.3594], ["Ga", 0.1667, 0.8333, 0.3594], ["Ga", 0.0, 0.0, 0.3594], ["Ga", 0.1667, 0.3333, 0.3594], ["Ga", 0.3333, 0.6667, 0.3594], ["Ga", 0.3333, 0.1667, 0.3594], ["Ga", 0.5, 0.5, 0.3594], ["Ga", 0.6667, 0.8333, 0.3594], ["Ga", 0.5, 0.0, 0.3594], ["Ga", 0.6667, 0.3333, 0.3594], ["Ga", 0.8333, 0.6667, 0.3594], ["Ga", 0.8333, 0.1667, 0.3594], ["N", 0.1667, 0.6667, 0.3464], ["N", 0.3333, 1.0, 0.3464], ["N", 0.1667, 0.1667, 0.3464], ["N", 0.3333, 0.5, 0.3464], ["N", 0.5, 0.8333, 0.3464], ["N", 0.5, 0.3333, 0.3464], ["N", 0.6667, 0.6667, 0.3464], ["N", 0.8333, 1.0, 0.3464], ["N", 0.6667, 0.1667, 0.3464], ["N", 0.8333, 0.5, 0.3464], ["N", 0.0, 0.8333, 0.3464], ["N", 1.0, 0.3333, 0.3464], ["H", 0.3333, 1.0, 0.3256], ["H", 0.1667, 0.1667, 0.3256], ["H", 0.3333, 0.5, 0.3256], ["H", 0.5, 0.8333, 0.3256], ["H", 0.6667, 0.6667, 0.3256], ["H", 0.6667, 0.1667, 0.3256], ["H", 0.8333, 0.5, 0.3256], ["H", 0.0, 0.8333, 0.3256], ["H", 1.0, 0.3333, 0.3256], ["Ga", 0.9761, 0.4798, 0.9995], ["Ga", 0.1637, 0.8499, 0.9997], ["Ga", 0.0207, 0.0018, 1.0], ["Ga", 0.1634, 0.3285, 0.0017], ["Ga", 0.3246, 0.6614, 0.9977], ["Ga", 0.3181, 0.1482, 0.0007], ["Ga", 0.495, 0.4909, 0.9986], ["Ga", 0.6695, 0.8352, 0.997], ["Ga", 0.5008, 0.0058, 0.9965], ["Ga", 0.6791, 0.3272, 0.0], ["Ga", 0.8301, 0.6628, 0.0022], ["Ga", 0.8333, 0.1851, 0.9997], ["N", 0.1541, 0.665, 0.0086], ["N", 0.337, 0.995, 0.0146], ["N", 0.1698, 0.1705, 0.0159], ["N", 0.3319, 0.4991, 0.0123], ["N", 0.4978, 0.8317, 0.0098], ["N", 0.499, 0.3225, 0.01], ["N", 0.6608, 0.6645, 0.0119], ["N", 0.8425, 0.0084, 0.0081], ["N", 0.6608, 0.1564, 0.0151], ["N", 0.8271, 0.4993, 0.0157], ["N", 0.9925, 0.8288, 0.0151], ["N", 0.0044, 0.3352, 0.0151], ["Ga", 0.1642, 0.6664, 0.051], ["Ga", 0.335, 0.9995, 0.0532], ["Ga", 0.1672, 0.1675, 0.0541], ["Ga", 0.3333, 0.5002, 0.0521], ["Ga", 0.4998, 0.8342, 0.0508], ["Ga", 0.5002, 0.3314, 0.0514], ["Ga", 0.6654, 0.6666, 0.052], ["Ga", 0.8352, 0.0019, 0.051], ["Ga", 0.665, 0.1648, 0.0534], ["Ga", 0.8328, 0.4999, 0.0539], ["Ga", 0.9992, 0.8327, 0.0537], ["Ga", 0.0007, 0.3336, 0.0537], ["N", 0.0, 0.5, 0.0658], ["N", 0.1667, 0.8333, 0.0658], ["N", 0.0, 0.0, 0.0658], ["N", 0.1667, 0.3333, 0.0658], ["N", 0.3333, 0.6667, 0.0658], ["N", 0.3333, 0.1667, 0.0658], ["N", 0.5, 0.5, 0.0658], ["N", 0.6667, 0.8333, 0.0658], ["N", 0.5, 0.0, 0.0658], ["N", 0.6667, 0.3333, 0.0658], ["N", 0.8333, 0.6667, 0.0658], ["N", 0.8333, 0.1667, 0.0658], ["Ga", 0.0, 0.5, 0.1056], ["Ga", 0.1667, 0.8333, 0.1056], ["Ga", 0.0, 0.0, 0.1056], ["Ga", 0.1667, 0.3333, 0.1056], ["Ga", 0.3333, 0.6667, 0.1056], ["Ga", 0.3333, 0.1667, 0.1056], ["Ga", 0.5, 0.5, 0.1056], ["Ga", 0.6667, 0.8333, 0.1056], ["Ga", 0.5, 0.0, 0.1056], ["Ga", 0.6667, 0.3333, 0.1056], ["Ga", 0.8333, 0.6667, 0.1056], ["Ga", 0.8333, 0.1667, 0.1056], ["N", 0.1667, 0.6667, 0.1187], ["N", 0.3333, 1.0, 0.1187], ["N", 0.1667, 0.1667, 0.1187], ["N", 0.3333, 0.5, 0.1187], ["N", 0.5, 0.8333, 0.1187], ["N", 0.5, 0.3333, 0.1187], ["N", 0.6667, 0.6667, 0.1187], ["N", 0.8333, 1.0, 0.1187], ["N", 0.6667, 0.1667, 0.1187], ["N", 0.8333, 0.5, 0.1187], ["N", 0.0, 0.8333, 0.1187], ["N", 1.0, 0.3333, 0.1187], ["Ga", 0.1667, 0.6667, 0.1585], ["Ga", 0.3333, 1.0, 0.1585], ["Ga", 0.1667, 0.1667, 0.1585], ["Ga", 0.3333, 0.5, 0.1585], ["Ga", 0.5, 0.8333, 0.1585], ["Ga", 0.5, 0.3333, 0.1585], ["Ga", 0.6667, 0.6667, 0.1585], ["Ga", 0.8333, 1.0, 0.1585], ["Ga", 0.6667, 0.1667, 0.1585], ["Ga", 0.8333, 0.5, 0.1585], ["Ga", 0.0, 0.8333, 0.1585], ["Ga", 1.0, 0.3333, 0.1585], ["N", 0.0, 0.5, 0.1715], ["N", 0.1667, 0.8333, 0.1715], ["N", 0.0, 0.0, 0.1715], ["N", 0.1667, 0.3333, 0.1715], ["N", 0.3333, 0.6667, 0.1715], ["N", 0.3333, 0.1667, 0.1715], ["N", 0.5, 0.5, 0.1715], ["N", 0.6667, 0.8333, 0.1715], ["N", 0.5, 0.0, 0.1715], ["N", 0.6667, 0.3333, 0.1715], ["N", 0.8333, 0.6667, 0.1715], ["N", 0.8333, 0.1667, 0.1715], ["Ga", 0.0, 0.5, 0.2113], ["Ga", 0.1667, 0.8333, 0.2113], ["Ga", 0.0, 0.0, 0.2113], ["Ga", 0.1667, 0.3333, 0.2113], ["Ga", 0.3333, 0.6667, 0.2113], ["Ga", 0.3333, 0.1667, 0.2113], ["Ga", 0.5, 0.5, 0.2113], ["Ga", 0.6667, 0.8333, 0.2113], ["Ga", 0.5, 0.0, 0.2113], ["Ga", 0.6667, 0.3333, 0.2113], ["Ga", 0.8333, 0.6667, 0.2113], ["Ga", 0.8333, 0.1667, 0.2113], ["N", 0.1667, 0.6667, 0.2243], ["N", 0.3333, 1.0, 0.2243], ["N", 0.1667, 0.1667, 0.2243], ["N", 0.3333, 0.5, 0.2243], ["N", 0.5, 0.8333, 0.2243], ["N", 0.5, 0.3333, 0.2243], ["N", 0.6667, 0.6667, 0.2243], ["N", 0.8333, 1.0, 0.2243], ["N", 0.6667, 0.1667, 0.2243], ["N", 0.8333, 0.5, 0.2243], ["N", 0.0, 0.8333, 0.2243], ["N", 1.0, 0.3333, 0.2243], ["H", 0.3333, 1.0, 0.2451], ["H", 0.1667, 0.1667, 0.2451], ["H", 0.3333, 0.5, 0.2451], ["H", 0.5, 0.8333, 0.2451], ["H", 0.6667, 0.6667, 0.2451], ["H", 0.6667, 0.1667, 0.2451], ["H", 0.8333, 0.5, 0.2451], ["H", 0.0, 0.8333, 0.2451], ["H", 1.0, 0.3333, 0.2451], ["O", 0.9753, 0.9747, 0.6078], ["Y", 0.6359, 0.496, 0.8094], ["O", 0.6832, 0.878, 0.7266], ["Y", 0.7539, 0.4886, 0.6434], ["O", 0.485, 0.6225, 0.9138], ["La", 0.6688, 0.7672, 0.6367], ["N", 0.9087, 0.4531, 0.9114], ["O", 0.7455, 0.2615, 0.7669], ["N", 0.8293, 0.3322, 0.9739], ["O", 0.6126, 0.5072, 0.8533], ["O", 0.0696, 0.0123, 0.9064], ["O", 0.8391, 0.6594, 0.6097], ["Y", 0.7589, 0.084, 0.7468], ["O", 0.0099, 0.398, 0.8384], ["N", 0.2603, 0.6251, 0.6077], ["N", 0.8167, 0.134, 0.9091], ["Y", 0.1719, 0.1746, 0.8749], ["Y", 0.7094, 0.153, 0.6386], ["N", 0.2476, 0.0772, 0.7701], ["N", 0.5346, 0.3886, 0.6639], ["O", 0.3093, 0.6411, 0.9598], ["Y", 0.8108, 0.9266, 0.8156], ["N", 0.4687, 0.0766, 0.6606], ["O", 0.4041, 0.2396, 0.7145], ["O", 0.8759, 0.199, 0.6091], ["Y", 0.9715, 0.3338, 0.8862], ["O", 0.7177, 0.2401, 0.8622], ["O", 0.7938, 0.0012, 0.6582], ["La", 0.5172, 0.2655, 0.8666], ["O", 0.4958, 0.8626, 0.8864], ["O", 0.7441, 0.8514, 0.8608], ["N", 0.2386, 0.8372, 0.7113], ["O", 0.2176, 0.3028, 0.6072], ["Y", 0.599, 0.2453, 0.6914], ["La", 0.3244, 0.8123, 0.6375], ["Y", 0.2806, 0.0336, 0.6911], ["O", 0.6767, 0.8305, 0.9587], ["O", 0.1413, 0.295, 0.9647], ["Y", 0.2324, 0.5456, 0.7499], ["N", 0.931, 0.1404, 0.7187], ["La", 0.8693, 0.5002, 0.7591], ["Y", 0.6703, 0.6453, 0.9398], ["O", 0.3893, 0.7793, 0.7603], ["O", 0.5337, 0.2562, 0.8116], ["N", 0.1496, 0.3161, 0.9037], ["O", 0.8319, 0.7164, 0.664], ["Y", 0.0158, 0.3365, 0.6965], ["O", 0.3121, 0.3121, 0.8428], ["La", 0.3267, 0.0624, 0.9341], ["Y", 0.2121, 0.4208, 0.8249], ["La", 0.2535, 0.071, 0.8178], ["O", 0.5152, 0.5377, 0.6101], ["O", 0.4824, 0.4754, 0.9611], ["Y", 0.0785, 0.6296, 0.8219], ["Y", 0.374, 0.4125, 0.6973], ["O", 0.6248, 0.895, 0.6053], ["N", 0.1658, 0.0027, 0.9731], ["La", 0.983, 0.1134, 0.9361], ["O", 0.8398, 0.5131, 0.8088], ["N", 0.3268, 0.6432, 0.8359], ["N", 0.5083, 0.0453, 0.958], ["N", 0.6452, 0.2985, 0.6131], ["La", 0.2742, 0.8346, 0.8715], ["O", 0.3052, 0.0651, 0.87], ["O", 0.8816, 0.7043, 0.7339], ["O", 0.8383, 0.6499, 0.9651], ["O", 0.8928, 0.0665, 0.7794], ["La", 0.111, 0.1859, 0.7561], ["O", 0.0332, 0.5023, 0.7233], ["La", 0.8813, 0.9351, 0.6958], ["Y", 0.0202, 0.8348, 0.634], ["O", 0.2115, 0.8962, 0.6069], ["La", 0.0304, 0.1564, 0.6376], ["La", 0.0026, 0.661, 0.935], ["O", 0.4533, 0.7003, 0.6584], ["La", 0.5164, 0.6524, 0.8681], ["N", 0.0982, 0.0099, 0.6674], ["La", 0.4947, 0.2114, 0.7593], ["La", 0.2037, 0.8446, 0.7611], ["Y", 0.7194, 0.2497, 0.933], ["La", 0.4628, 0.8358, 0.7108], ["O", 0.6753, 0.7134, 0.7967], ["N", 0.0324, 0.7237, 0.8593], ["O", 0.6228, 0.457, 0.7635], ["Y", 0.9359, 0.8538, 0.877], ["O", 0.0255, 0.0341, 0.8416], ["Y", 0.2988, 0.4593, 0.9384], ["O", 0.0918, 0.6049, 0.7767], ["O", 0.1009, 0.7103, 0.6536], ["Y", 0.6892, 0.0191, 0.8712], ["La", 0.7649, 0.2446, 0.8155], ["La", 0.4235, 0.2336, 0.6307], ["O", 0.5676, 0.084, 0.7247], ["O", 0.4457, 0.6026, 0.7234], ["La", 0.4816, 0.8372, 0.9358], ["O", 0.1963, 0.3683, 0.7236], ["N", 0.2646, 0.8656, 0.811], ["Y", 0.44, 0.8223, 0.8063], ["N", 0.6562, 0.9968, 0.8225], ["N", 0.828, 0.6804, 0.9066], ["O", 0.2096, 0.3983, 0.7812], ["O", 0.252, 0.8371, 0.9188], ["La", 0.6563, 0.6794, 0.7492], ["Y", 0.3249, 0.5039, 0.6319], ["La", 0.8266, 0.5274, 0.8745], ["O", 0.1932, 0.3672, 0.6665], ["O", 0.5371, 0.2519, 0.9123], ["N", 0.8066, 0.3362, 0.6691], ["La", 0.0109, 0.6711, 0.696]]}, "definitions": "The barrier for holes is the channel's valence edge less the insulator's, and that for electrons is the insulator's conduction edge less the channel's. By our own rule, the glass's valence edge passes over one filled level for every 20 anions, which in oxides usually puts it 0.2 to 0.7 eV under the highest, and with nitrogen can put it further. Its conduction edge passes over up to as many empty levels that are spread over fewer than ten atoms.", "run_times": ["r²SCAN and HSE06 on the channel's crystal (4 atoms): 11 s on 16 vCPUs (Intel Xeon).", "melt, quench and vibrations of the glass with PET-MAD, 6 runs (97 atoms): 1,298 to 1,517 s each on 4 vCPUs (AMD EPYC).", "r²SCAN relaxation of the glass in the DFT code, 6 runs (97 atoms): 218 to 1,048 s each on 16 vCPUs (AMD EPYC, Intel Xeon).", "levels of the glass in the DFT code, once with HSE06 and twice with dielectric-dependent PBE0, 6 runs (97 atoms): 359 to 1,038 s each on 16 vCPUs (Intel Xeon).", "melt and quench of the insulator on the channel with PET-MAD, 10 runs (277 atoms): 1,206 to 1,757 s each on 16 vCPUs (AMD EPYC).", "r²SCAN relaxation of the stack in the DFT code, 10 runs (367 atoms): 575 to 2,028 s each on 16 vCPUs (AMD EPYC, Intel Xeon)."]}